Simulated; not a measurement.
{"formula": "K3Cu2PdBr9", "space_group": "P-3m1", "property": "band gap", "method": {"name": "HSE06, without phonons or spin–orbit coupling", "program": "dft", "known_error": "In our tests HSE06 closed several narrow gaps, of up to 0.3 eV, and an optical one of 0.75 eV. A zero can also be false where the real crystal has a lower symmetry."}, "notes": ["The calculation keeps the crystal's symmetry, so it could miss a gap that needs orbitals or charges to order, or atoms to pair.", "The remaining notes are on the crystal's structure and ground state.", "r²SCAN binds monovalent Cu in halides too weakly against divalent Cu and the metal, by 0.3 to 0.5 eV for each Cu atom in our tests against measurement. So it makes the real CuCl, CuBr and CuI unstable, and halides with less Cu too stable."], "caution": "The crystal's structure or ground state is in some doubt; see the notes after the results.", "structure": {"cell": {"a": 7.226, "c": 8.804}, "sites": [["K", "1a", 0, 0, 0], ["K", "2d", "1/3", "2/3", 0.3268], ["Cu", "2d", "1/3", "2/3", 0.8383], ["Pd", "1b", 0, 0, 0.5], ["Br", "3e", 0.5, 0, 0], ["Br", "6i", 0.1674, 0.8326, 0.6671]], "relaxed_in": "r²SCAN+rVV10", "starting_structure": "a calculated one from the Alexandria database"}, "values": {"band_gap_eV": 0.0}, "ground_state": {"method": "r²SCAN+rVV10", "program": "dft", "energy_above_hull_meV_per_atom": 16, "band_gap_eV": 0.0, "magnetic_order": "none"}, "notes_on_the_results": {"notes": ["The remaining notes are on the crystal's structure and ground state.", "In our runs, under 1% of the halogen-rich crystals that began from a measured structure were metals without moments. So the real crystal may distort, split its valences or take moments, and have a gap, though HSE06 seldom opened one in such a metal's own structure."]}, "run_times": {"this_property": ["HSE06 single point with band energies (15 atoms, 36 k-points, bands at 7 k-points): 59 s on 16 vCPUs (Intel Xeon).", "HSE06 single point (15 atoms, 36 k-points): 20 s on 16 vCPUs (Intel Xeon).", "Together these used 21 vCPU-minutes."]}}